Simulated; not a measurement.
{"formula": "Ag2ZnSiS4", "space_group": "Pc", "property": "point defect", "of": {"defect": "S vacancy", "site": ["S", "2a", 0.8166, 0.3406, 0.7188]}, "method": {"name": "DD-RSH-CAM supercell at one k-point, with the atoms held where r²SCAN left them after a search in PBEsol, and corrected for its size", "program": "VASP 6.6.1, with our DFT code for the band gap and the permittivities, and pydefect 0.10.1 for the correction", "known_error": "Seven anion vacancies' levels were 0.2 eV from measured ones on average."}, "notes": ["Only the nearest neighbours are listed, so longer bonds may be left out.", "The remaining notes are on the crystal's structure and ground state.", "r²SCAN puts Cu's and Ag's filled d levels too high, so such a compound's gap is typically 0.6 to 1.1 eV too narrow, and can close."], "caution": "Some of these results are doubtful; see the notes after them.", "values": {"host_band_gap_eV": 3.54, "stable_charges": [2, 0], "further_charges_may_be_stable": true, "transition_levels": [{"charges": "+2/0", "above_valence_band_eV": 1.25, "below_conduction_band_eV": 2.29}]}, "structure": {"cell": {"a": 6.427, "b": 6.553, "c": 10.163, "beta": 128.8}, "sites": [["Ag", "2a", 0, 0.1536, 0], ["Ag", "2a", 0.234, 0.3205, 0.7475], ["Zn", "2a", 0.7418, 0.3142, 0.242], ["Si", "2a", 0.4979, 0.184, 0.4951], ["S", "2a", 0.1529, 0.1994, 0.4816], ["S", "2a", 0.4096, 0.3156, 0.2733], ["S", "2a", 0.6124, 0.1265, 0.0075], ["S", "2a", 0.8166, 0.3406, 0.7188]], "relaxed_in": "r²SCAN", "starting_structure": "a calculated one from the Materials Project"}, "ground_state": {"method": "r²SCAN", "program": "our DFT code", "energy_above_hull_meV_per_atom": 0, "magnetic_order": "none"}, "notes_on_the_results": {"notes": ["Charges from +2 to 0 were calculated, in a supercell of 64 atoms whose images lie 12.1 Å apart. There, at one mean-value k-point, away from Γ, VASP relaxed nine defect structures with PBEsol, and then, with r²SCAN, the best at each charge that the defect held. A relaxation stops, often at its first step in the second functional, once it is predicted to gain under 4 meV more in the first or 8 meV in the second, and that gain is counted. One that runs out of steps may have up to 50 meV left. The size correction (after Kumagai and Oba) uses a static permittivity of 8.5 to 8.7 by axis. Of three sites it is on the one that is lowest at a charge of +2, by 0.19 and 0.59 eV in PBEsol. Its other charges were started only there, and on another site its levels may differ. Of the four sites that S has, only three were calculated.", "VASP then ran DD-RSH-CAM on three of the defect's structures and on the perfect cell, with the atoms held. Those are the states that were stable in r²SCAN or might become so, and the hybrid hasn't tested any other charge. The valence-band top is the perfect cell's highest level, moved by r²SCAN's step from its k-point to the true top, and the gap of 3.5 eV is DD-RSH-CAM's by our DFT code. DD-RSH-CAM's share of exact exchange falls from 100% at short range to 17% at long range, which is the inverse of the crystal's electronic permittivity, and is half way between at 0.4 Å.", "As the Fermi level rises through the gap, the defect's charge seems to go from +2 to 0. (+2/0) lies 1.25 eV above the valence-band top and 2.29 eV below the conduction-band bottom. It takes more than one electron at once (negative U), and there the charge +1 lies 0.34 eV higher. No negative state was found to be stable in the gap.", "Counting from the valence-band top, the study from r²SCAN's energies, in HSE06's gap of 3.0 eV, has (+2/0) at 0.91 eV. That puts (+2/0) 2.04 eV below HSE06's conduction-band bottom.", "At a charge of +2, one Si atom nearby moves 1.0 Å away from the site, and then has 3 S at 2.08 Å. At a charge of 0, one Ag atom nearby moves 1.5 Å towards the site, and then has 1 Si at 2.46 Å, 1 S at 2.62 Å and 2 Ag at 3.04 to 3.29 Å.", "At a charge of +2, DD-RSH-CAM leaves a force of 0.7 eV/Å, net of any in the perfect cell, on an atom, so that state might gain up to some tenths of an eV by relaxing.", "No run was made at a negative charge, since the search stops where PBEsol shows no level of the defect's own for more electrons, so such a state isn't ruled out.", "The study in r²SCAN has these doubts, which the hybrid hasn't tested. A separate search, for the crystal's doping limits, found this defect lower, with a formation energy at the valence-band top of 4.19 eV at a charge of −1 and 6.88 eV at −2, though perhaps on another site. So a stable charge or a level may be missing or wrong here."]}, "run_times": {"this_property": ["Our DFT code, r²SCAN DFPT permittivity and Born charges with their ground state (16 atoms, 48 k-points, further k-points of its own for the field's response): 57 s on 16 vCPUs (AMD EPYC).", "Our DFT code, RPA@r²SCAN dielectric matrix at one q-point with its ground state (16 atoms, 2 k-points, 1,391 empty bands, 150 eV screening cutoff): 29 s on 16 vCPUs (AMD EPYC).", "Our DFT code, DD-RSH-CAM single point (16 atoms, 36 k-points): 2.4 min on 16 vCPUs (AMD EPYC).", "Our DFT code, DD-RSH-CAM's screened stand-in single point with band energies (16 atoms, 36 k-points, bands at 1 k-point): 2.5 min on 16 vCPUs (AMD EPYC).", "Our DFT code, r²SCAN single point (16 atoms, 36 k-points): 14 s on 4 vCPUs (AMD EPYC).", "Our DFT code, HSE06 single point with band energies (16 atoms, 36 k-points, bands at 1 k-point): 2.1 min on 16 vCPUs (AMD EPYC).", "Our DFT code, r²SCAN single point with band energies (16 atoms, 60 k-points, bands at 4 k-points): 22 s on 4 vCPUs (AMD EPYC).", "Our DFT code, r²SCAN DFPT Γ-point phonons, permittivity and Born charges with their ground state (16 atoms, 48 k-points, further k-points of its own for the field's response): 1.8 min on 16 vCPUs (AMD EPYC).", "pydefect, finite-size charge corrections, 10 runs: 2 s each on 4 vCPUs, summing to 20 s.", "Its runs, timed or not, include those on the perfect crystal, and the semilocal search for the defect's structures."]}}